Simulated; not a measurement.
{"formula": "PbPt2O4", "space_group": "P-1", "property": "surface energy and work function", "of": {"face": "(0 0 1)", "termination": "half a plane of Pt, with Pb at 0.81 Å beneath it as cut"}, "method": {"name": "r²SCAN on a slab", "program": "dft", "known_error": "In our r²SCAN tests, work functions were 0.2 eV too low on average and up to 0.7 (37 faces of 16 crystals), and five elements' mean surface energies within 21% of measurement; compounds' are untested."}, "notes": ["The surface stress is rough: in our test on one face of a metal, it went from 0.8 to 1.9 N/m with the mesh and the thickness.", "The cut leaves half of one plane on each side, and a face that ends in a whole plane can have very different values.", "The slab is bare and stoichiometric. A learned potential (PET-OMat) chose its cut and starting positions, from which r²SCAN relaxed it. A reconstruction may have been missed, and no other thickness was tried.", "The values leave out spin–orbit coupling."], "caution": "The crystal's structure or ground state is in some doubt; see the notes after the results.", "structure": {"cell": {"a": 5.598, "b": 6.144, "c": 6.684, "alpha": 115.55, "beta": 96.9, "gamma": 109.07}, "sites": [["Pb", "2i", 0.3582, 0.7487, 0.6409], ["Pt", "1a", 0, 0, 0], ["Pt", "1b", 0, 0, 0.5], ["Pt", "1c", 0, 0.5, 0], ["Pt", "1e", 0.5, 0.5, 0], ["O", "2i", 0.0187, 0.36, 0.2233], ["O", "2i", 0.1324, 0.8945, 0.2238], ["O", "2i", 0.3344, 0.3349, 0.6578], ["O", "2i", 0.3731, 0.1563, 0.9962]], "relaxed_in": "r²SCAN", "starting_structure": "a calculated one from the Materials Project", "slab": {"atoms": 56, "thickness_A": 11.5, "surface_cell": {"a": 5.6, "b": 11.72, "gamma": 82.2}}}, "values": {"surface_energy_J_per_m2": 1.27, "work_function_eV": 4.72, "tensile_surface_stress_averaged_over_directions_N_per_m": 0.6, "outer_atoms_move_out_from_slab_middle_A": {"Pt": -0.17}}, "ground_state": {"method": "r²SCAN", "program": "dft", "energy_above_hull_meV_per_atom": 0, "magnetic_order": "none"}, "notes_on_the_results": {"notes": ["The cut breaks 6.2 Pb–O (2.67 Å) and 6.2 Pt–O (2.00 Å) bonds per nm², besides 6.2 Pb–O (2.78 Å) contacts, for the two new faces together.", "Another cut of this face gives 1.36 J/m², as the mean of its two sides.", "The remaining notes are on the crystal's structure and ground state.", "Learned potentials relaxed some other structures of this formula and put them higher, and DFT didn't calculate them, so one may still be lower."]}, "run_times": {"this_property": ["The learned potential PET-OMat, first guess at the structure, which DFT may not use (14 atoms): 11 s on 4 vCPUs (AMD EPYC).", "The learned potential PET-OMat, screening and relaxations of candidate slabs, 3 runs (at most 112 atoms): from 2.2 min (1 face) to 13 min (12 faces) on 16 vCPUs (AMD EPYC), summing to 18 min.", "r²SCAN relaxation in a fixed cell, 4 runs (cell with vacuum): from 74 s (28 atoms, 42 k-points, 6 steps) to 3.6 min (84 atoms, 18 k-points, 10 steps) on 16 vCPUs, summing to 9.3 min.", "r²SCAN relaxation in a fixed cell (42 atoms, 36 k-points, cell with vacuum, 7 steps): 6 s on one H100 GPU.", "r²SCAN single point, 10 runs: from 32 s (28 atoms, 540 k-points) to 4.7 min (84 atoms, 36 k-points, cell with vacuum) on 16 vCPUs, summing to 17 min.", "Together these used 12 vCPU-hours and 6 s of an H100.", "These runs were for 5 cuts of its faces together."]}}